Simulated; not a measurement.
{"formula": "Sr2BiRuO6", "space_group": "P2_1/c", "property": "band gap and magnetic moments under pressure", "method": {"name": "r²SCAN, from cells of slightly less and more volume with the shape and atoms relaxed, at 0 K", "program": "dft", "known_error": "In our tests of r²SCAN on nine mostly stiff crystals without moments, the gap's dE/d ln V was on average 1.0 eV from the measured one and its dE/dP 7 meV per GPa, though a soft crystal's error per GPa can be many times that, and those tests say nothing of a magnet's slopes."}, "notes": ["The slopes leave out spin–orbit coupling, which can change them.", "The remaining notes are on the crystal's structure and ground state.", "With spin–orbit coupling a gap in r²SCAN is usually too narrow, so it needn't be nearer the real one than the gap without.", "The magnetic orders were compared without spin–orbit coupling, which is strong on Ru, and can change which is lowest.", "r²SCAN can choose the wrong magnetic order, or give one to a crystal that really has none."], "caution": "The crystal's structure or ground state is in some doubt; see the notes after the results.", "structure": {"cell": {"a": 5.797, "b": 5.945, "c": 10.06, "beta": 124.72}, "sites": [["Sr", "4e", 0.2617, 0.0471, 0.7498], ["Bi", "2a", 0, 0, 0], ["Ru", "2d", 0.5, 0, 0.5], ["O", "4e", 0.1831, 0.0313, 0.272], ["O", "4e", 0.2699, 0.6868, 0.0436], ["O", "4e", 0.369, 0.2277, 0.051]], "relaxed_in": "r²SCAN", "starting_structure": "a calculated one from the Alexandria database"}, "values": {"gap_slope_with_pressure_meV_per_GPa": -29.7, "gap_slope_with_log_volume_eV": 4.1, "least_direct_gap_slope_with_log_volume_eV": 3.97, "log_moment_slope_with_log_volume": 0.2, "hydrostatic_bulk_modulus_GPa": 138}, "ground_state": {"method": "r²SCAN", "program": "dft", "energy_above_hull_meV_per_atom": 23, "band_gap_eV": 0.74, "band_gap_with_spin_orbit_eV": 0.53, "magnetic_order": "antiferromagnetic"}, "notes_on_the_results": {"notes": ["With 2% less and more volume (steps of 0.02 in ln V), and the shape and atoms relaxed, in the same magnetic order, the pressure changes by +2.88 and −2.64 GPa, which is a bulk modulus of 138 GPa. Each 1% of volume changes a by 0.33%, b by 0.31% and c by 0.34%, and the angles too.", "The r²SCAN gap changes by −84 meV when squeezed and by +80 meV when stretched, so dE/d ln V is 4.10 eV and dE/dP is −29.7 meV per GPa.", "The least direct gap changes by −81 meV when squeezed and by +77 meV when stretched, so its dE/d ln V is 3.97 eV and its dE/dP is −28.7 meV per GPa.", "The integral of the spin density's size, which is 0.30 μB per atom, changes by −0.43% when squeezed and by +0.39% when stretched, so d ln m/d ln V is 0.20.", "The remaining notes are on the crystal's structure and ground state.", "Without a U, the gap in r²SCAN of a compound with moments on an open d shell can be several times too narrow."]}, "run_times": {"this_property": ["r²SCAN relaxation in a fixed cell, 7 runs (20 atoms, 150 k-points, spin-polarised): from 45 s (1 step) to 74 s (4 steps) on 16 vCPUs (AMD EPYC), summing to 6.4 min.", "r²SCAN single point with band energies, 3 runs (20 atoms, 150 k-points, bands at 85 k-points, spin-polarised): 42 to 46 s each on 16 vCPUs (AMD EPYC), summing to 2.2 min.", "Together these used 2.3 vCPU-hours."]}}